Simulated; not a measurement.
{"material": "amorphous AlN on monolayer WSe₂", "family": "amorphous insulators on monolayer channels", "design": {"channel": "WSe2", "host": "Al", "guest": null, "share": 0.4, "nitrogen": 1}, "what": "one periodic stack of amorphous AlN and monolayer WSe₂, with two interfaces", "formula": "Al85W12H8N87OSe24", "method": "A stack is periodic, with one perfect trigonal prismatic sheet of 12 formula units between the two faces of a film of the insulator. The film was melted and quenched alone by the learned potential PET-MAD, with every mass set to 25 u, and four hydrogens on each face, which extra anions balance (two H₂O in an oxide). Restraints kept it within 21 Å, the anions apart, and each hydrogen on an anion near its face. That potential, with D3's dispersion, laid the sheet on the film and set the stack's height. Then r²SCAN+rVV10 relaxed its atoms for up to about eight steps at Γ, and r²SCAN at one other k-point lined up the sheet and the film's middle by the potentials at their atoms. The insulator's edges are medians over 6 cells of the glass alone, which PET-MAD quenched and r²SCAN relaxed. They are from PBE0 with 1/ε∞ of exact exchange, in one snapshot of PET-MAD's zero-point and 300 K vibrations. The sheet is cut from the 2H crystal, as r²SCAN+rVV10 relaxes that. Its edges are the free sheet's in HSE06, each moved as spin–orbit coupling moves r²SCAN's. The code is our DFT code, but for the crystal, the spin–orbit shifts and the glass's ε∞, which are VASP's.", "check_against_measurements": {"summary": "This method failed its check, against 20 barriers for holes by photoemission on MoS₂ and WS₂ of one or more layers. A change of insulator was 1.31 eV off (root mean square), where 0.5 was allowed and predicting no change gives 1.28. The values were 1.0 eV off, and the worst, one each of TiO₂ and ZnO, 2.5 eV. Three changes of channel on silica were 0.95 eV off, against 0.57. Six conduction edges by internal photoemission were from 0.4 eV too low to 1.4 eV too high. These figures are from before hydrogen was tethered to the anions in the melt. The channel's gap, which the barrier for electrons subtracts, is unchecked, as are the density, the permittivity and the bonds.", "properties": {}}, "caveats": ["The barriers rest on the dipoles of the film's faces, which the potential and the assumed amount of hydrogen set, and the standard errors leave that out. The potential feels no long-range field, and nothing keeps a film unpolarised. So a stack's barriers are for the film's middle, between faces whose own can differ by 2 eV. An insulator that is grown on a sheet may meet it quite differently, and its screening of the sheet's gap isn't included.", "A stack has a gap if r²SCAN gives it over 0.3 eV at its one k-point. The others are averaged in, and the mean is unsound if they are the majority.", "By our own rule, a cell is partly crystallised if its cations' strongest Bragg peak is over half a perfect crystal's. Glassy ones have 0.15 to 0.4 of it, and some lie between.", "The hybrid's gaps of these glasses can miss those of real films by about 2 eV either way. Silica's is 9.9 eV against a measured 8.9 (Afanas'ev and Stesmans, 2000).", "The quick quench leaves defects in some films, such as molecules of water, or silicon with under four anions."], "this_stack": {"electron_barrier_ev": 0.763, "hole_barrier_ev": 1.113, "r2scan_gap_at_one_k_point_ev": 1.423}, "mean_of_all_stacks": {"electron_barrier_ev": 0.89, "hole_barrier_ev": 0.985, "percent_with_a_gap": 100.0}, "partly_crystallised": false, "strongest_bragg_peak_of_the_cations": 0.213, "closest_pair_across_without_hydrogen": {"atoms": "Se–N", "angstrom": 3.13}, "hydrogens_on_no_anion": 0, "oxygens_with_two_or_more_hydrogens": 0, "quench_ps": 14.4, "structure_from_learned_potential": {"lattice_angstrom": [[11.424, 0.0, 0.0], [-5.712, 9.894, 0.0], [0.0, 0.0, 26.351]], "sites_fractional": [["W", 0.1716, 0.6615, 0.0554], ["Se", 0.8397, 0.331, 0.9921], ["Se", 0.8378, 0.3274, 0.1192], ["W", 0.3415, 0.9964, 0.0534], ["Se", 0.0007, 0.6611, 0.9945], ["Se", 0.0057, 0.6629, 0.119], ["W", 0.1726, 0.1627, 0.0541], ["Se", 0.838, 0.8288, 0.9926], ["Se", 0.8383, 0.8301, 0.1191], ["W", 0.3388, 0.495, 0.0551], ["Se", 0.0048, 0.1626, 0.9918], ["Se", 0.006, 0.1626, 0.1177], ["W", 0.5068, 0.8294, 0.0546], ["Se", 0.1714, 0.4937, 0.9928], ["Se", 0.1724, 0.4957, 0.1185], ["W", 0.5048, 0.3294, 0.0546], ["Se", 0.1712, 0.994, 0.9912], ["Se", 0.1768, 0.9957, 0.1156], ["W", 0.6715, 0.6624, 0.0558], ["Se", 0.3391, 0.3292, 0.991], ["Se", 0.3377, 0.3277, 0.1179], ["W", 0.8383, 0.996, 0.0553], ["Se", 0.5057, 0.6612, 0.9917], ["Se", 0.5043, 0.6628, 0.1182], ["W", 0.673, 0.1632, 0.0546], ["Se", 0.34, 0.8283, 0.9917], ["Se", 0.3399, 0.8292, 0.1169], ["W", 0.8364, 0.4941, 0.0567], ["Se", 0.5074, 0.1643, 0.9906], ["Se", 0.5061, 0.1634, 0.1168], ["W", 0.0042, 0.8293, 0.0557], ["Se", 0.6722, 0.4961, 0.9926], ["Se", 0.6692, 0.4947, 0.1193], ["W", 0.0048, 0.3292, 0.0555], ["Se", 0.6733, 0.9966, 0.9914], ["Se", 0.6713, 0.996, 0.1181], ["Al", 0.6499, 0.921, 0.5011], ["Al", 0.6471, 0.3633, 0.6293], ["Al", 0.6347, 0.7157, 0.7509], ["N", 0.5997, 0.784, 0.3496], ["Al", 0.4539, 0.5256, 0.8481], ["Al", 0.3942, 0.2724, 0.3926], ["N", 0.318, 0.7351, 0.8169], ["Al", 0.1849, 0.9462, 0.2347], ["N", 0.4773, 0.7868, 0.5332], ["N", 0.5172, 0.0678, 0.5758], ["N", 0.2347, 0.548, 0.5894], ["Al", 0.6333, 0.1354, 0.633], ["Al", 0.8961, 0.1837, 0.6871], ["Al", 0.0597, 0.5496, 0.6856], ["Al", 0.279, 0.0072, 0.3606], ["N", 0.8737, 0.8316, 0.2943], ["N", 0.8057, 0.5638, 0.2933], ["Al", 0.8884, 0.831, 0.5366], ["Al", 0.3936, 0.1298, 0.5633], ["N", 0.0742, 0.265, 0.576], ["N", 0.5136, 0.3363, 0.5731], ["Al", 0.5218, 0.9032, 0.3709], ["N", 0.282, 0.4634, 0.8661], ["N", 0.0836, 0.7546, 0.8167], ["Al", 0.7485, 0.6721, 0.2657], ["Al", 0.6758, 0.2597, 0.7372], ["Al", 0.125, 0.4241, 0.5405], ["N", 0.9654, 0.1936, 0.8329], ["Al", 0.2083, 0.4751, 0.3523], ["Al", 0.7345, 0.6854, 0.8376], ["Al", 0.0875, 0.5541, 0.4593], ["O", 0.1732, 0.1513, 0.844], ["N", 0.7226, 0.7922, 0.6731], ["N", 0.7503, 0.3783, 0.3688], ["N", 0.8951, 0.0076, 0.3881], ["N", 0.3634, 0.5569, 0.316], ["Al", 0.8685, 0.5632, 0.5163], ["N", 0.7942, 0.7047, 0.7704], ["N", 0.8143, 0.0643, 0.2524], ["N", 0.9381, 0.9764, 0.5808], ["Al", 0.4144, 0.0998, 0.7137], ["N", 0.57, 0.2229, 0.6745], ["Al", 0.7891, 0.177, 0.8304], ["Al", 0.1838, 0.2079, 0.7171], ["N", 0.4518, 0.8031, 0.6348], ["N", 0.8946, 0.2764, 0.4179], ["Al", 0.0981, 0.1252, 0.6095], ["Al", 0.6749, 0.3983, 0.835], ["N", 0.8247, 0.2181, 0.7527], ["N", 0.4599, 0.6195, 0.4403], ["N", 0.0851, 0.9749, 0.7679], ["N", 0.6641, 0.0691, 0.3487], ["N", 0.5456, 0.8339, 0.7365], ["Al", 0.4036, 0.7554, 0.468], ["N", 0.2614, 0.0493, 0.2948], ["N", 0.0806, 0.0261, 0.2209], ["Al", 0.3405, 0.8774, 0.2782], ["N", 0.2341, 0.6112, 0.7141], ["N", 0.2556, 0.1107, 0.6063], ["Al", 0.3072, 0.4852, 0.7205], ["N", 0.0635, 0.17, 0.2987], ["N", 0.0139, 0.1082, 0.6764], ["N", 0.8341, 0.6616, 0.5665], ["Al", 0.6144, 0.606, 0.6643], ["N", 0.0026, 0.5, 0.5362], ["N", 0.0109, 0.5935, 0.6265], ["N", 0.7678, 0.684, 0.3972], ["Al", 0.4985, 0.8045, 0.8067], ["Al", 0.525, 0.0898, 0.8299], ["Al", 0.7823, 0.356, 0.4382], ["Al", 0.6586, 0.6678, 0.4566], ["Al", 0.1421, 0.6511, 0.7741], ["Al", 0.7982, 0.1007, 0.3929], ["N", 0.5331, 0.9353, 0.4437], ["N", 0.0488, 0.4913, 0.8149], ["Al", 0.444, 0.4535, 0.2894], ["N", 0.5269, 0.4248, 0.8331], ["Al", 0.6408, 0.5548, 0.561], ["Al", 0.1461, 0.3846, 0.6318], ["N", 0.5736, 0.6225, 0.2523], ["Al", 0.9406, 0.409, 0.363], ["N", 0.1124, 0.5473, 0.3806], ["Al", 0.904, 0.6682, 0.6316], ["N", 0.0106, 0.8448, 0.4805], ["Al", 0.0053, 0.3307, 0.7805], ["N", 0.2264, 0.7407, 0.4593], ["Al", 0.9027, 0.9208, 0.653], ["Al", 0.493, 0.6055, 0.372], ["N", 0.0619, 0.7835, 0.3712], ["Al", 0.9688, 0.8146, 0.8007], ["N", 0.3654, 0.0057, 0.2209], ["N", 0.2113, 0.1044, 0.3956], ["N", 0.9918, 0.3664, 0.6635], ["N", 0.891, 0.8698, 0.8533], ["N", 0.5008, 0.5408, 0.7248], ["Al", 0.2152, 0.575, 0.8559], ["Al", 0.5033, 0.7271, 0.2868], ["N", 0.148, 0.6659, 0.8966], ["N", 0.2716, 0.3547, 0.6639], ["N", 0.6605, 0.5305, 0.4935], ["Al", 0.9419, 0.2239, 0.2779], ["Al", 0.3908, 0.3643, 0.6135], ["Al", 0.8099, 0.5717, 0.7331], ["Al", 0.318, 0.4404, 0.4495], ["Al", 0.0529, 0.2822, 0.4437], ["N", 0.7609, 0.8404, 0.4877], ["Al", 0.618, 0.8706, 0.6675], ["Al", 0.5361, 0.351, 0.4959], ["Al", 0.9241, 0.4159, 0.6041], ["Al", 0.2083, 0.1706, 0.267], ["Al", 0.2234, 0.1355, 0.466], ["Al", 0.1952, 0.9267, 0.6264], ["Al", 0.0903, 0.1454, 0.3664], ["N", 0.8105, 0.5675, 0.8661], ["Al", 0.9974, 0.0469, 0.825], ["Al", 0.4366, 0.1719, 0.258], ["N", 0.5368, 0.0913, 0.7587], ["Al", 0.1719, 0.3043, 0.8347], ["Al", 0.9349, 0.113, 0.5398], ["Al", 0.1912, 0.7362, 0.3846], ["N", 0.7487, 0.3001, 0.5946], ["Al", 0.4211, 0.8832, 0.5766], ["N", 0.282, 0.9138, 0.6915], ["N", 0.9119, 0.5448, 0.4504], ["Al", 0.6094, 0.1976, 0.3488], ["N", 0.1274, 0.7749, 0.2612], ["Al", 0.2572, 0.0851, 0.8042], ["Al", 0.9415, 0.716, 0.4239], ["Al", 0.7773, 0.3843, 0.2875], ["Al", 0.99, 0.597, 0.8548], ["N", 0.5765, 0.6997, 0.8262], ["Al", 0.7044, 0.5167, 0.3601], ["N", 0.3443, 0.0155, 0.8431], ["Al", 0.0974, 0.8455, 0.7171], ["N", 0.3428, 0.8697, 0.3513], ["Al", 0.4235, 0.6607, 0.5889], ["Al", 0.361, 0.7901, 0.6957], ["Al", 0.9323, 0.9996, 0.2627], ["N", 0.7135, 0.0571, 0.6708], ["N", 0.9289, 0.3668, 0.2953], ["N", 0.6301, 0.2518, 0.4803], ["N", 0.0012, 0.6423, 0.7277], ["N", 0.3768, 0.3172, 0.4621], ["N", 0.1821, 0.3291, 0.3903], ["N", 0.3272, 0.0567, 0.4947], ["Al", 0.483, 0.0832, 0.4515], ["N", 0.0469, 0.1308, 0.4792], ["Al", 0.1402, 0.646, 0.5787], ["N", 0.6361, 0.9891, 0.8268], ["Al", 0.9318, 0.9579, 0.4524], ["N", 0.6856, 0.4109, 0.7623], ["N", 0.4602, 0.1489, 0.3881], ["N", 0.3457, 0.2054, 0.7463], ["N", 0.5147, 0.4486, 0.3564], ["N", 0.2299, 0.8334, 0.5699], ["Al", 0.7836, 0.8342, 0.3569], ["N", 0.7704, 0.0935, 0.5227], ["Al", 0.1955, 0.8683, 0.4996], ["N", 0.0174, 0.8463, 0.6549], ["N", 0.6136, 0.2177, 0.2773], ["Al", 0.6816, 0.1849, 0.5375], ["N", 0.381, 0.3017, 0.2529], ["N", 0.4952, 0.8715, 0.2645], ["N", 0.169, 0.4446, 0.4757], ["Al", 0.504, 0.3895, 0.7624], ["N", 0.5123, 0.5615, 0.6031], ["N", 0.1717, 0.3372, 0.7615], ["Al", 0.9846, 0.7408, 0.3086], ["Al", 0.6509, 0.0382, 0.2754], ["Al", 0.6515, 0.0261, 0.7458], ["N", 0.7349, 0.5374, 0.6617], ["Al", 0.2466, 0.8329, 0.851], ["N", 0.6821, 0.2455, 0.851], ["H", 0.0994, 0.696, 0.2367], ["H", 0.4121, 0.9875, 0.1918], ["H", 0.0721, 0.0508, 0.1847], ["H", 0.5465, 0.6029, 0.2149], ["H", 0.6758, 0.9526, 0.8533], ["H", 0.7913, 0.5515, 0.9042], ["H", 0.1511, 0.6595, 0.9346], ["H", 0.9236, 0.8764, 0.8899]]}, "structure_after_r2scan": {"lattice_angstrom": [[11.424, 0.0, 0.0], [-5.712, 9.894, 0.0], [0.0, 0.0, 26.351]], "sites_fractional": [["W", 0.1528, 0.6085, 0.0487], ["Se", 0.819, 0.276, 0.9841], ["Se", 0.8177, 0.273, 0.1122], ["W", 0.3208, 0.9421, 0.047], ["Se", 0.9813, 0.6047, 0.9872], ["Se", 0.9846, 0.6074, 0.1123], ["W", 0.153, 0.1091, 0.0474], ["Se", 0.8183, 0.7746, 0.9855], ["Se", 0.819, 0.7758, 0.1125], ["W", 0.3179, 0.4405, 0.0477], ["Se", 0.9849, 0.1089, 0.9845], ["Se", 0.9855, 0.1097, 0.1106], ["W", 0.4871, 0.7754, 0.0485], ["Se", 0.1511, 0.4423, 0.9847], ["Se", 0.1523, 0.4416, 0.1117], ["W", 0.4841, 0.2757, 0.0471], ["Se", 0.1516, 0.9412, 0.9843], ["Se", 0.1554, 0.9417, 0.1102], ["W", 0.6525, 0.6081, 0.049], ["Se", 0.3178, 0.2754, 0.9832], ["Se", 0.3182, 0.2745, 0.1113], ["W", 0.8183, 0.9416, 0.0484], ["Se", 0.4866, 0.6078, 0.9849], ["Se", 0.4843, 0.6071, 0.1116], ["W", 0.6534, 0.109, 0.0472], ["Se", 0.3217, 0.7742, 0.9851], ["Se", 0.3203, 0.7764, 0.1117], ["W", 0.8159, 0.4386, 0.0493], ["Se", 0.4864, 0.1094, 0.9832], ["Se", 0.4874, 0.1108, 0.1094], ["W", 0.9848, 0.775, 0.0488], ["Se", 0.6523, 0.4423, 0.9848], ["Se", 0.6493, 0.4397, 0.1122], ["W", 0.9847, 0.2762, 0.0481], ["Se", 0.6528, 0.9412, 0.9843], ["Se", 0.6524, 0.9429, 0.1119], ["Al", 0.6551, 0.9279, 0.5034], ["Al", 0.648, 0.3737, 0.6321], ["Al", 0.6395, 0.7341, 0.7513], ["N", 0.6042, 0.7881, 0.3505], ["Al", 0.4614, 0.5488, 0.8493], ["Al", 0.4016, 0.2773, 0.3937], ["N", 0.3231, 0.7597, 0.813], ["Al", 0.1903, 0.9475, 0.2351], ["N", 0.4817, 0.7952, 0.535], ["N", 0.52, 0.0756, 0.5776], ["N", 0.2391, 0.5548, 0.5898], ["Al", 0.6336, 0.148, 0.6349], ["Al", 0.9009, 0.193, 0.6875], ["Al", 0.0594, 0.5447, 0.6842], ["Al", 0.2844, 0.0113, 0.3616], ["N", 0.8784, 0.8354, 0.2949], ["N", 0.8106, 0.5673, 0.2946], ["Al", 0.8937, 0.8373, 0.5387], ["Al", 0.3938, 0.1352, 0.5661], ["N", 0.0868, 0.2705, 0.5761], ["N", 0.5122, 0.3446, 0.575], ["Al", 0.5271, 0.9074, 0.3725], ["N", 0.2942, 0.5074, 0.8702], ["N", 0.095, 0.8009, 0.7959], ["Al", 0.7523, 0.6751, 0.2674], ["Al", 0.6756, 0.2766, 0.7415], ["Al", 0.1304, 0.4292, 0.5414], ["N", 0.9674, 0.2267, 0.8426], ["Al", 0.2119, 0.4798, 0.3532], ["Al", 0.7565, 0.726, 0.8375], ["Al", 0.0897, 0.5579, 0.4617], ["O", 0.1869, 0.1968, 0.8588], ["N", 0.7256, 0.8033, 0.6736], ["N", 0.7544, 0.3813, 0.3694], ["N", 0.8996, 0.012, 0.3893], ["N", 0.368, 0.561, 0.3171], ["Al", 0.8639, 0.5675, 0.5159], ["N", 0.8083, 0.7358, 0.7684], ["N", 0.82, 0.0688, 0.2528], ["N", 0.9463, 0.981, 0.5837], ["Al", 0.4127, 0.1102, 0.7188], ["N", 0.5702, 0.2337, 0.6776], ["Al", 0.7854, 0.19, 0.8369], ["Al", 0.1631, 0.1965, 0.73], ["N", 0.4577, 0.8124, 0.6365], ["N", 0.8974, 0.2797, 0.4192], ["Al", 0.1059, 0.1331, 0.6135], ["Al", 0.6703, 0.4188, 0.837], ["N", 0.8256, 0.2279, 0.7552], ["N", 0.464, 0.6247, 0.4415], ["N", 0.0841, 0.0523, 0.7791], ["N", 0.6695, 0.0721, 0.3495], ["N", 0.5599, 0.8569, 0.7391], ["Al", 0.4075, 0.7617, 0.4697], ["N", 0.2682, 0.0506, 0.2951], ["N", 0.0882, 0.0291, 0.2206], ["Al", 0.3445, 0.8801, 0.2796], ["N", 0.2399, 0.6166, 0.7122], ["N", 0.2554, 0.108, 0.6094], ["Al", 0.3081, 0.4877, 0.721], ["N", 0.0686, 0.1714, 0.2993], ["N", 0.0135, 0.1135, 0.6786], ["N", 0.8378, 0.6677, 0.5679], ["Al", 0.6179, 0.6182, 0.6657], ["N", 0.0063, 0.5032, 0.5362], ["N", 0.014, 0.5993, 0.6267], ["N", 0.7725, 0.6891, 0.3984], ["Al", 0.5106, 0.8301, 0.8098], ["Al", 0.5264, 0.1094, 0.8335], ["Al", 0.7857, 0.3593, 0.4393], ["Al", 0.6633, 0.6734, 0.458], ["Al", 0.1619, 0.6503, 0.77], ["Al", 0.8024, 0.1043, 0.3941], ["N", 0.5395, 0.942, 0.4455], ["N", 0.0574, 0.5174, 0.8173], ["Al", 0.4478, 0.4563, 0.2905], ["N", 0.5099, 0.4266, 0.8347], ["Al", 0.6441, 0.5616, 0.5627], ["Al", 0.1516, 0.3903, 0.6316], ["N", 0.5782, 0.6256, 0.2534], ["Al", 0.9464, 0.4133, 0.3648], ["N", 0.1172, 0.5524, 0.3822], ["Al", 0.9058, 0.6717, 0.6329], ["N", 0.0128, 0.8482, 0.4817], ["Al", 0.0034, 0.3462, 0.786], ["N", 0.23, 0.7461, 0.461], ["Al", 0.908, 0.9261, 0.6561], ["Al", 0.4972, 0.61, 0.3731], ["N", 0.0671, 0.789, 0.3722], ["Al", 0.9807, 0.8741, 0.7931], ["N", 0.3701, 0.0077, 0.2206], ["N", 0.2185, 0.1111, 0.3959], ["N", 0.9935, 0.3684, 0.6604], ["N", 0.9067, 0.9004, 0.8561], ["N", 0.5045, 0.556, 0.7263], ["Al", 0.2191, 0.6131, 0.8597], ["Al", 0.5082, 0.7316, 0.2875], ["N", 0.1438, 0.7189, 0.8862], ["N", 0.2757, 0.3653, 0.6653], ["N", 0.6667, 0.5358, 0.4952], ["Al", 0.9475, 0.2269, 0.2791], ["Al", 0.3959, 0.3812, 0.6157], ["Al", 0.8112, 0.5846, 0.7343], ["Al", 0.3214, 0.4445, 0.45], ["Al", 0.0565, 0.2862, 0.4451], ["N", 0.7652, 0.8462, 0.4895], ["Al", 0.6253, 0.8847, 0.6678], ["Al", 0.539, 0.3562, 0.4981], ["Al", 0.9255, 0.4223, 0.6027], ["Al", 0.214, 0.1717, 0.268], ["Al", 0.2279, 0.1411, 0.4668], ["Al", 0.1966, 0.9295, 0.6307], ["Al", 0.0962, 0.1511, 0.3673], ["N", 0.8153, 0.5978, 0.8607], ["Al", 0.0098, 0.0885, 0.8375], ["Al", 0.4425, 0.1736, 0.2584], ["N", 0.5405, 0.1044, 0.762], ["Al", 0.18, 0.3436, 0.842], ["Al", 0.9431, 0.1178, 0.5421], ["Al", 0.1956, 0.7408, 0.3863], ["N", 0.7478, 0.3114, 0.5956], ["Al", 0.4241, 0.891, 0.5784], ["N", 0.2849, 0.9148, 0.6945], ["N", 0.9141, 0.5489, 0.4509], ["Al", 0.6138, 0.1996, 0.3501], ["N", 0.132, 0.7763, 0.2622], ["Al", 0.2674, 0.1345, 0.8137], ["Al", 0.9459, 0.7208, 0.4248], ["Al", 0.7828, 0.3874, 0.2901], ["Al", 0.9934, 0.6364, 0.8402], ["N", 0.5887, 0.7204, 0.8267], ["Al", 0.7094, 0.5212, 0.3614], ["N", 0.3464, 0.047, 0.8449], ["Al", 0.0985, 0.8108, 0.7199], ["N", 0.3484, 0.8736, 0.3528], ["Al", 0.4274, 0.6698, 0.5906], ["Al", 0.3684, 0.7994, 0.6971], ["Al", 0.9383, 0.0033, 0.2625], ["N", 0.7168, 0.0712, 0.6707], ["N", 0.9352, 0.3698, 0.2973], ["N", 0.6339, 0.2577, 0.4819], ["N", 0.9932, 0.6176, 0.7292], ["N", 0.3819, 0.3228, 0.4631], ["N", 0.1844, 0.3338, 0.3913], ["N", 0.33, 0.0621, 0.4963], ["Al", 0.4867, 0.0888, 0.4532], ["N", 0.0513, 0.1349, 0.4802], ["Al", 0.1436, 0.6509, 0.5792], ["N", 0.6232, 0.0045, 0.8406], ["Al", 0.9352, 0.9624, 0.4538], ["N", 0.683, 0.4285, 0.7647], ["N", 0.4654, 0.1526, 0.3893], ["N", 0.3477, 0.2209, 0.7493], ["N", 0.5198, 0.4533, 0.3576], ["N", 0.2326, 0.8385, 0.572], ["Al", 0.7886, 0.839, 0.3576], ["N", 0.7764, 0.0998, 0.5266], ["Al", 0.1982, 0.8736, 0.5017], ["N", 0.0183, 0.8443, 0.6625], ["N", 0.6199, 0.2195, 0.2783], ["Al", 0.6852, 0.191, 0.5395], ["N", 0.3864, 0.3041, 0.2541], ["N", 0.5, 0.8762, 0.2653], ["N", 0.1734, 0.4495, 0.4766], ["Al", 0.5007, 0.4026, 0.7637], ["N", 0.5181, 0.5734, 0.6042], ["N", 0.1714, 0.3542, 0.7665], ["Al", 0.9903, 0.7446, 0.3095], ["Al", 0.6561, 0.0437, 0.276], ["Al", 0.6587, 0.0494, 0.7413], ["N", 0.7366, 0.5478, 0.6635], ["Al", 0.2493, 0.8668, 0.8387], ["N", 0.684, 0.2693, 0.8526], ["H", 0.104, 0.6974, 0.2377], ["H", 0.4161, 0.9874, 0.192], ["H", 0.0828, 0.0534, 0.1841], ["H", 0.5517, 0.6058, 0.216], ["H", 0.6442, 0.9748, 0.8745], ["H", 0.8161, 0.5899, 0.8995], ["H", 0.1325, 0.742, 0.9221], ["H", 0.94, 0.8901, 0.8909]]}, "definitions": "The barrier for holes is the channel's valence edge less the insulator's, and that for electrons is the insulator's conduction edge less the channel's. By our own rule, the glass's valence edge passes over one filled level for every 20 anions, which in oxides usually puts it 0.2 to 0.7 eV under the highest, and with nitrogen can put it further. Its conduction edge passes over up to as many empty levels that are spread over fewer than ten atoms.", "run_times": ["r²SCAN and HSE06 on the channel in our DFT code, 2 runs (3 to 12 atoms): 24 to 45 s each on 16 vCPUs (AMD EPYC, Intel Xeon).", "melt, quench and vibrations of the glass with PET-MAD, 6 runs (142 atoms): 3,089 to 3,964 s each on 4 vCPUs (AMD EPYC).", "r²SCAN relaxation of the glass in our DFT code, 6 runs (142 atoms): 77 to 174 s each on 16 vCPUs (AMD EPYC, Intel Xeon).", "levels of the glass in our DFT code, once with HSE06 and twice with dielectric-dependent PBE0, 6 runs (142 atoms): 147 to 551 s each on 16 vCPUs (AMD EPYC, Intel Xeon).", "melt and quench of the film with PET-MAD, 16 runs (181 atoms): 1,094 to 1,761 s each on 4 vCPUs (Intel Xeon).", "relaxation of the sheet on the film with PET-MAD and D3, 16 runs (217 atoms): 174 to 1,073 s each on 4 vCPUs (AMD EPYC, Intel Xeon).", "r²SCAN+rVV10 relaxation of the stack in our DFT code, 16 runs (217 atoms): 68 to 181 s each on 16 vCPUs (AMD EPYC, Intel Xeon)."]}